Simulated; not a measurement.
{"formula": "BaCaFe4O7", "space_group": "Cc", "property": "barrier to an ion's migration", "of": {"ion": "O", "charge": -2, "mechanism": "interstitial", "path": "the easiest"}, "method": {"name": "a search for hops in the learned potential PET-OMat, which gave no path to be calculated in r²SCAN+U (U = 2.5 eV on Fe)", "program": "UPET 0.3.1 and ASE 3.30", "known_error": "For insulators' own interstitials we have compared only four barriers with measurements, and plain r²SCAN was 0.2 to 0.4 eV too low for F in three fluorites, and 0.06 for Ag in AgBr; none of those tests was on a magnet."}, "notes": ["Within one search, any second potential only recalculates the energies, with no atom moved, and its figures aren't given here.", "The remaining notes are on the crystal's structure and ground state.", "In our tests on oxides, the gap in r²SCAN with a U missed measured ones by 0.5 eV on average, and was about as often too wide as too narrow.", "r²SCAN+U can choose the wrong magnetic order, or give one to a crystal that really has none.", "With a U, an order of the d orbitals can distort a crystal far more than it really does."], "caution": "The crystal's structure or ground state is in some doubt; see the notes after the results.", "structure": {"cell": {"a": 6.433, "b": 10.957, "c": 10.348, "beta": 91.28}, "sites": [["Ba", "4a", 0, 0.1693, 0], ["Ca", "4a", 0.0056, 0.1697, 0.624], ["Fe", "4a", 0.0089, 0.4933, 0.5615], ["Fe", "4a", 0.2656, 0.0868, 0.3144], ["Fe", "4a", 0.2804, 0.4255, 0.8165], ["Fe", "4a", 0.4738, 0.1828, 0.809], ["O", "4a", 0.002, 0.5, 0.2454], ["O", "4a", 0.0421, 0.0166, 0.7771], ["O", "4a", 0.2453, 0.2444, 0.2493], ["O", "4a", 0.269, 0.4592, 0.0025], ["O", "4a", 0.277, 0.2822, 0.7117], ["O", "4a", 0.3046, 0.1023, 0.495], ["O", "4a", 0.4302, 0.1578, 0.9912]], "relaxed_in": "r²SCAN+U (U = 2.5 eV on Fe)", "starting_structure": "a calculated one from the Open Quantum Materials Database"}, "values": {"barrier_eV": null}, "ground_state": {"method": "r²SCAN+U", "program": "dft", "energy_above_hull_meV_per_atom": 23, "magnetic_order": "antiferromagnetic"}, "notes_on_the_results": {"notes": ["No barrier is given, since in the learned potential PET-OMat the atoms round the interstitial rearrange too far for it to be followed from site to site, which can be a sign that the crystal itself is unstable. That rests on structures that the potential relaxed and DFT didn't.", "The remaining notes are on the crystal's structure and ground state.", "The crystal's relaxation began in space group P31c with 26 atoms in the primitive cell, and didn't keep that symmetry.", "Started from a learned potential's guess instead, DFT relaxes the crystal into another form, with space group Cc and 13.99 Å³ per atom, which is 3 meV per atom lower.", "The lowest calculated mixture of competing phases rests on the fitted energy of Fe, with which that metal's compounds are usually off by 0.1 eV for each of its atoms, and seldom by over 0.3. Alloys and other metal-rich compounds of Fe are left out in r²SCAN+U, and one of them might lower the mixture."]}, "run_times": {"this_property": ["The learned potential PET-OMat, relaxations and nudged elastic bands for an interstitial's hops, unfinished (105 atoms): 4.8 h on 16 vCPUs (AMD EPYC)."]}}